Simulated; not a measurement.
{"step": "MoO2* → MoO* + O*", "covered_by": "Si*, 18 in the cell, or 16.2 a nm²", "face": "Mo(321)", "about": "Part of a network of reactions for the thermal atomic layer deposition of Mo on itself. The slab was cut from the crystal at rev-vdW-DF2's lattice (a = 3.149 Å), and is 8.2 Å thick, with its lowest 45% of atoms held. It has narrow (110) terraces, between close-packed steps. In rev-vdW-DF2's tests of this slab with Cl, CO and an adatom, a finer k-mesh than the energies' moved an energy of adsorption by up to 0.02 eV (0.9%), a wider cell (where the site was the same) by 0.010 eV (0.5%), and more held layers by 0.007 eV (0.4%), where the percentages are of those energies' mean size.", "method": "Plane-wave PAW DFT in our DFT code. rev-vdW-DF2 made the structures and vibrations, from starts that learned potentials proposed, and r²SCAN+rVV10, optB88-vdW and RPBE are single points on those structures. optB88-vdW is close kin to rev-vdW-DF2, so their agreement shows little. RPBE has no dispersion, so it binds large fragments too weakly, to the slab and to each other. A star marks what is adsorbed. Energies are electronic, with no zero-point energy unless they say so. PET-MAD ran with D3 dispersion. The slab is Mo66, with its lowest 30 atoms held, in a cell of 1.11 nm² by 25 Å, with a dipole correction. Its k-mesh is 2×2 shifted for structures and 3×3 for energies, which are extrapolated from a Gaussian smearing of 0.2 eV. Each energy had a search for lower electronic states. rev-vdW-DF2's also tested for a magnet, and the other methods have spin only where it found one. In a bond or a structure the slab's atoms are marked (s) and the layer's (l), and z is from the slab's highest atom under the layer alone. Atoms count as bonded within 1.22 times the sum of their covalent radii plus 0.1 Å, and hollows of different stacking aren't told apart. Wavenumbers are with the slab held still, so by the reduced mass the stretch of a bond to one of its atoms is too low, by up to about half where that atom is much the lighter. The layer is held still too, so the stretch of a heavy atom's bond to one of its light atoms can be several times too low. The layer serves as the surface. Its atoms stay near their places in the lowest arrangement found in which all touch the slab, and none of the slab's moves by over about 1.8 Å. Each energy is taken against that layer alone. Whatever the equation names is added to the whole layer. Whether such a layer would form, or last at a process's temperature, isn't tested here. Each reactant and product is at its lowest found, in a cell of its own with the whole layer.", "the_layer_alone_in_rev-vdW-DF2": {"copies_by_their_bonds": {"Si to 3 Mo": 5, "Si to 2 Mo": 4, "Si to 6 Mo": 4, "Si to 1 Mo": 2, "Si to 4 Mo": 2, "Si to 5 Mo": 1}, "contacts_of_bonding_length_between_copies": {"Si–Si": 29}}, "search": "The learned potential PET-MAD began 18 scans and 40 guesses with the bonds half made, and refined the lowest. Another search began from a low pose of MoO2* that DFT had relaxed, and DFT also tried pulling that apart. DFT tried only the lowest few paths, and a lower one may exist. Moves between sites are taken to be faster than the step.", "known_errors": ["Against 15 barriers of small molecules on Ru, Rh, Ir and NiAl, derived from measurements (three are those of functionals that match molecular beams, one of them RPBE), the mean absolute error was 0.41 eV (46% of the mean size) in rev-vdW-DF2, 0.50 (55%) in r²SCAN+rVV10, 0.35 (39%) in optB88-vdW and 0.16 (18%) in RPBE. On average rev-vdW-DF2 put the 7 from the gas 0.56 eV (77%) too low, the 5 splittings on the surface 0.29 eV (31%) too low and the 3 recombinations 0.28 eV (22%) too high. In rev-vdW-DF2, 29 differences between them of over 0.2 eV (0.87 on average) were 58% off, and 86% had the right sign. So rev-vdW-DF2 missed our pass mark (0.2 eV and 25%, with differences under 50% off and 85% right in sign). RPBE met it. Trends between faces are barely tested. No measured case had a halogen, a precursor or a large ligand, or was on Mo or a silicide.", "In all 26 whole reactions that were checked against tabulated enthalpies (of metal halides, carbonyls and RuO₄), all four methods put the way from the gaseous precursor to the film too far uphill, by a mean 1.6 to 1.9 eV a molecule (47% to 57% of the mean size). Their spread doesn't show this error, and how it's shared among the steps is unknown.", "That check is of clean faces. Among spectators only two values were checked, water's binding among O on Ru and CO's barrier to burning among O on Rh (with 0.44 of a layer, against the measured 0.5), and the mean absolute error was 0.18 eV (20% of the mean size) in rev-vdW-DF2, 0.33 (37%) in r²SCAN+rVV10, 0.18 (21%) in optB88-vdW and 0.27 (30%) in RPBE. These are too few for a pass.", "A lower arrangement may exist. A fragment that is no step's reactant has seldom had such a start.", "Of 161 random states and tops on covered faces, a search twice as long from another seed found one lower by over 0.1 eV for 29 (18%), by 1.12 eV at most, and only a higher one for 25. It found one for 1 of the 2 that had none.", "In 14 random cases with no spin in the narrower cells, VASP's r²SCAN+rVV10 gave the saddles' heights over their two ends within 0.008 eV of this program's on average (1.0% of their mean size), and 0.04 eV at worst."], "outcome": "The top is a saddle that was converged on DFT's forces, with a negative curvature along its mode. DFT relaxations from its two sides gave the structures before and after it. Those could stop at 0.05 eV/Å, so either may be a shelf and no true minimum.", "top_above_the_reactants_eV": {"covered": {"r²SCAN+rVV10": 1.72, "optB88-vdW": 1.47, "RPBE": 1.34}, "clean": {"rev-vdW-DF2": 0.96, "r²SCAN+rVV10": 0.96, "optB88-vdW": 0.91, "RPBE": 0.9}}, "top_above_the_products_eV": {"covered": {"r²SCAN+rVV10": 1.64, "optB88-vdW": 1.54, "RPBE": 1.61}, "clean": {"rev-vdW-DF2": 0.84, "r²SCAN+rVV10": 0.89, "optB88-vdW": 0.79, "RPBE": 0.87}}, "reaction_energy_eV": {"covered": {"rev-vdW-DF2": -0.01, "r²SCAN+rVV10": 0.08, "optB88-vdW": -0.07, "RPBE": -0.27, "range": "0.35 eV, 326% of their mean size (0.15 eV without RPBE)", "signs": "differ"}, "clean": {"rev-vdW-DF2": 0.12, "r²SCAN+rVV10": 0.07, "optB88-vdW": 0.12, "RPBE": 0.03}}, "rise_of_the_top_from_the_clean_face_eV": {"r²SCAN+rVV10": 2.27, "optB88-vdW": 2.1, "RPBE": 1.92, "signs": "agree"}, "rates": {"about": "By transition-state theory, at kT/h over the highest in free energy of the top and the two sides, with no tunnelling, diffusion or count of equivalent paths. Where two fragments meet, a constant is per site, and is to be multiplied by both coverages. The adsorbate's atoms vibrate harmonically on a rigid slab, with imaginary modes and those under 50 cm⁻¹ raised to that, which understates the entropy of what is loosely bound. They leave out the layer's own vibrations and the entropy of its arrangements.", "°C": [200, 300, 400], "forward": {"rev-vdW-DF2_zero_point_change_to_the_top_eV": -0.02, "rev-vdW-DF2_prefactor_over_the_top_at_300_°C_per_s": "2.2e+13", "log10_rate_constant_per_s": {"rev-vdW-DF2": [-2.5, 0.3, 2.3], "r²SCAN+rVV10": [-4.8, -1.6, 0.7], "optB88-vdW": [-2.1, 0.6, 2.6], "RPBE": [-0.7, 1.8, 3.5], "range": [4.1, 3.4, 2.8], "range_without_RPBE": [2.7, 2.2, 1.9]}}, "backward": {"rev-vdW-DF2_zero_point_change_to_the_top_eV": -0.02, "rev-vdW-DF2_prefactor_over_the_top_at_300_°C_per_s": "1.2e+13", "log10_rate_constant_per_s": {"rev-vdW-DF2": [-3.0, -0.1, 1.9], "r²SCAN+rVV10": [-4.2, -1.2, 1.0], "optB88-vdW": [-3.1, -0.3, 1.7], "RPBE": [-3.9, -0.9, 1.2], "range": [1.2, 1.1, 0.9], "range_without_RPBE": [1.2, 1.1, 0.9]}}}, "in_rev-vdW-DF2": {"apart": {"MoO2*": "Mo to 1 Mo and 5 Si; O to 2 Si (×2)", "MoO*": "Mo to 1 Mo and 6 Si; O to 1 Si", "O*": "O to 2 Si"}, "along_the_path": {"before": {"eV_against_the_top_on_the_structures_mesh": -0.6, "parting_Mo1–O3_Å": 2.15, "bonded": "Mo to 4 Si; O to 2 Si"}, "top": {"eV_against_the_top_on_the_structures_mesh": 0.0, "parting_Mo1–O3_Å": 2.82, "bonded": "Mo to 4 Si; O to 2 Si"}, "after": {"eV_against_the_top_on_the_structures_mesh": -0.33, "parting_Mo1–O3_Å": 3.51, "bonded": "Mo to 1 Mo and 5 Si; O to 2 Si"}}, "at_the_top": {"bonds_to_the_slab_Å": {"Mo1–Si(l)": [2.45, 2.48, 2.57, 2.84], "O3–Si(l)": [1.71, 1.74]}, "own_bonds_Å": {"Mo1–O2": 1.7}, "bader_charge_e": -1.3, "bader_charges_e": {"Mo1": 1.07, "O2": -0.75, "O3": -1.62}, "work_function_eV": {"the_layer_alone": 4.81, "with_it": 5.07}, "wavenumbers_cm-1": "76 119 127 161 223 257 506 567 927", "structure_Å": "Mo1 0.00 0.00 2.43; O2 0.15 -0.33 4.09; O3 0.99 -2.62 2.11; Si(l) -0.82 -1.04 0.24; Si(l) -2.07 -1.91 2.06; Si(l) 0.68 2.29 1.87; Si(l) 2.23 0.08 1.35; Si(l) 0.65 -4.18 2.80; Si(l) 1.21 -2.93 0.44"}}, "doubts": ["Some of these results are doubtful; see the notes after them."], "notes_on_the_results": {"doubts": ["MoO2* moves distant atoms of the slab or the layer by up to 0.92 Å, so its energy may include a change of the face itself.", "On a rigid slab the saddle has no imaginary mode, so its lowest one is left out of the rates."]}, "run_times": ["a search for a fragment's layers with the learned potential PET-MAD (92 atoms): 1,812 s on 16 vCPUs (AMD EPYC).", "anneals by molecular dynamics, and relaxations with a learned potential, and not DFT (84 atoms): 105 s on one shared H100.", "relaxations with a learned potential, and not DFT (84 atoms): 1 s on one shared H100.", "rev-vdW-DF2 relaxation of a slab in our DFT code, 5 runs (84 atoms): 97 to 318 s each on 16 vCPUs (AMD EPYC, Intel Xeon).", "rev-vdW-DF2 single point on a slab in our DFT code, with a search for lower electronic states, 3 runs (84 to 87 atoms): 36 to 340 s each on 16 vCPUs (AMD EPYC).", "a search for a fragment's poses with the learned potential PET-MAD (87 atoms): 575 s on 16 vCPUs (AMD EPYC).", "a search for a step's saddles with the learned potential PET-MAD, 2 runs (87 atoms): 1,465 to 1,778 s each on 16 vCPUs (AMD EPYC).", "rev-vdW-DF2 search for a saddle and its ends in our DFT code, with the learned potential PET-MAD choosing the steps, 3 runs (87 atoms): 617 to 9,548 s each on 16 vCPUs (AMD EPYC, Intel Xeon).", "r²SCAN+rVV10 single point on a slab in our DFT code, with a search for lower electronic states, 2 runs (84 to 87 atoms): 276 to 395 s each on 16 vCPUs (AMD EPYC, Intel Xeon).", "optB88-vdW single point on a slab in our DFT code, with a search for lower electronic states, 2 runs (84 to 87 atoms): 64 to 75 s each on 16 vCPUs (AMD EPYC, Intel Xeon).", "RPBE single point on a slab in our DFT code, with a search for lower electronic states, 2 runs (84 to 87 atoms): 60 to 149 s each on 16 vCPUs (AMD EPYC, Intel Xeon).", "rev-vdW-DF2 force constants of an adsorbate by finite differences in our DFT code (87 atoms): 562 s on 16 vCPUs (Intel Xeon)."]}